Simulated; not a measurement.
{"formula": "C10H8Br2Cl2CuN2", "space_group": "P2_1/c", "property": "effective masses", "method": {"name": "r²SCAN+rVV10 without spin–orbit coupling or phonons, as the bare bands' conductivity masses, averaged over each edge's carriers at 300 K", "program": "The DFT code and BoltzTraP2 26.3.1"}, "notes": ["A carrier's mass is the harmonic mean over directions.", "The distance to the next band is the least at one k-point, among the states within 0.1 eV of the edge.", "A density-of-states mass is that of one band with both spins which would hold as many carriers.", "Spin–orbit coupling splits a degenerate valence top, and can make the holes' density-of-states mass lighter.", "The moments are held in their order, which a real crystal may have lost at 300 K. Another order, even of nearly the same energy, can halve or double a heavy mass.", "Values are capped at 50 mₑ. A heavier mass is only rough, and the interpolation's noise can make it far too light.", "Coordinates of k are in the reciprocal axes of the conventional cell.", "The remaining notes are on the crystal's structure and ground state.", "Without a U, the gap in r²SCAN+rVV10 of a compound with moments on an open d shell can be several times too narrow.", "r²SCAN+rVV10 can choose the wrong magnetic order, or give one to a crystal that really has none."], "caution": "Some of these results are doubtful; see the notes after them.", "structure": {"cell": {"a": 8.456, "b": 6.314, "c": 14.213, "beta": 118.65}, "sites": [["N", "4e", 0.2651, 0.0008, 0.0694], ["H", "4e", 0.2176, 0.5018, 0.2951], ["H", "4e", 0.28, 0.7121, 0.1404], ["H", "4e", 0.3809, 0.1994, 0.2684], ["H", "4e", 0.3937, 0.6953, 0.91], ["Cu", "2a", 0, 0, 0], ["C", "4e", 0.353, 0.162, 0.0556], ["C", "4e", 0.3635, 0.502, 0.3324], ["C", "4e", 0.3592, 0.6617, 0.6321], ["C", "4e", 0.4548, 0.1671, 0.8177], ["C", "4e", 0.4605, 0.6711, 0.3966], ["Br", "4e", 0.2081, 0.116, 0.4666], ["Cl", "4e", 0.0122, 0.1723, 0.1432]], "relaxed_in": "r²SCAN+rVV10", "starting_structure": "a measured one from the Crystallography Open Database"}, "values": {"electron_mass_mₑ": 11, "electron_masses_by_direction_mₑ": {"along b": 7.4, "along [10−1]": 13, "at 23° from the normal to the bc plane": 15}, "electron_density_of_states_mass_mₑ": 3.6, "effective_density_of_conduction_states_at_300_K_per_cm3": 1.7e+20, "conduction_bottom_at": "zone-boundary point k = (0.5, 0, 0)", "distance_to_the_next_conduction_band_of_its_spin_eV": 0.0, "distance_to_the_conduction_bottom_of_the_other_spin_eV": 1.38, "hole_mass_mₑ": 35, "hole_masses_by_direction_mₑ": {"along b": 14, "along c": "over 50", "normal to the bc plane": "over 50"}, "hole_density_of_states_mass_mₑ": 13, "effective_density_of_valence_states_at_300_K_per_cm3": 1.1e+21, "valence_top_at": "zone-boundary point k = (0, 0.5, 0.5)", "distance_to_the_next_valence_band_of_its_spin_eV": 0.0, "distance_to_the_valence_top_of_the_other_spin_eV": 0.71}, "ground_state": {"method": "r²SCAN+rVV10", "program": "dft", "energy_above_hull_meV_per_atom": 306, "magnetic_order": "ferromagnetic", "kind_of_order_is_decided_in_this_method": false}, "notes_on_the_results": {"notes": ["Holes, whose edge lies at the zone-boundary point k = (0, 0.5, 0.5): 13.7 mₑ along b, 110 along c and 330 normal to the bc plane, with a harmonic mean of 35.2. Their density-of-states mass, that of one band with both spins which would hold as many carriers as all their valleys do, is 12.6 mₑ. Two bands of one spin meet at the edge, to within 5 meV. The other spin's edge lies about 0.71 eV lower.", "The gap of these bands, 1.41 eV, is well under HSE06's, 3.27, but HSE06 can overstate the gaps of such compounds, so either may be the nearer.", "The remaining notes are on the crystal's structure and ground state.", "The magnetic order is undecided, since the lowest states are too close to rank with confidence."], "on_the_method": {"known_error": "We have no test on magnets or on crystals of molecules or on bands as narrow as its electrons' and holes', whose masses depend strongly on the functional, and whose real carriers often hop as small polarons."}}, "run_times": {"this_property": ["r²SCAN+rVV10 single point with band energies, 5 runs (50 atoms, 60 k-points, spin-polarised): from 42 s (bands at 28 k-points) to 3.8 min (bands at 320 k-points) on 16 vCPUs, summing to 9.7 min.", "BoltzTraP2, band interpolation and Boltzmann transport (50 atoms, 4 bands, 103 irreducible k-points): 3 s on 4 vCPUs (AMD EPYC).", "Together these used 2.6 vCPU-hours."]}}